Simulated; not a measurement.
{"formula": "NiP2O7", "space_group": "R-3", "property": "refractive index and optical absorption", "method": {"name": "r²SCAN+U by independent particles, moved to HSE06's gap, without excitons, local fields, phonons or spin–orbit coupling", "program": "dft"}, "notes": ["The onsets share the error of HSE06's gap. In our tests on eight compounds of Cr, Fe, Co or Ni without moments, HSE06's gap was always wider than the measured one, by 0.5 to 2.3 eV, about as much as it lay above plain r²SCAN's.", "Coordinates of k are in the reciprocal axes of the conventional cell.", "The remaining notes are on the crystal's structure and ground state.", "In a compound of low-spin Fe, Co or Ni without moments, the gap in r²SCAN+U can be too wide as well as too narrow."], "caution": "Some of these results are doubtful; see the notes after them.", "values": {"refractive_index_at_long_wavelengths": 2.19, "electronic_permittivity": 4.8, "refractive_index_at_589_nm": 2.5, "refractive_index_at_589_nm_by_polarisation": {"across c": 2.54, "along c": 2.42}, "birefringence_at_long_wavelengths": 0.088, "birefringence_at_589_nm": 0.121, "abbe_number": null, "onset_of_direct_absorption_at_1_per_μm_eV": 2.75, "onset_above_band_gap_eV": 0.13, "onset_of_direct_absorption_at_10_per_μm_eV": 2.81, "direct_absorption_at_589_nm_per_μm": 0, "efficiency_of_an_ideal_solar_cell_0.5_μm_thick_by_direct_absorption_percent": 7.6}, "structure": {"cell": {"a": 4.679, "c": 18.351}, "sites": [["Ni", "3a", 0, 0, 0], ["P", "6c", 0, 0, 0.4143], ["O", "3b", 0, 0, 0.5], ["O", "18f", 0.0024, 0.3693, 0.2733]], "relaxed_in": "r²SCAN+U (U = 2.4 eV on Ni)", "starting_structure": "a calculated one from the Alexandria database"}, "ground_state": {"method": "r²SCAN+U", "program": "dft", "energy_above_hull_meV_per_atom": 189, "magnetic_order": "none", "kind_of_order_is_decided_in_this_method": false}, "notes_on_the_results": {"notes": ["The shift to HSE06's gap, of 1.20 eV, is probably set by d or f levels. It would then be false for the other transitions, and this spectrum far from the real one.", "Every transition is moved up by 1.20 eV, which makes the least direct gap 2.75 eV, as in HSE06. The band gap in HSE06 is 2.62 eV, and without phonons nothing is absorbed between the two.", "The transition across r²SCAN+U's least direct gap, at a point near k = (0.33, −0.27, 0.58), is weak: its Kane energy 2|p|²/m is 0.14 eV, as a mean over polarisations (0.05 across c and 0.31 along c). No transition at that point up to 3.0 eV higher has a mean Kane energy of 1 eV. But absorption is strong just above that gap, so the transition across the least direct gap doesn't describe the edge.", "Up to 10 eV, the mean ε₂, smoothed by 0.1 eV, has peaks of 9.2 at 3.0 eV, 5.8 at 4.4 eV, 0.79 at 7.5 eV and 1.6 at 8.3 eV.", "The mean index rises by 0.4515 from 656 to 486 nm, for an Abbe number of 3.3, which doesn't count, since the crystal absorbs at or near those wavelengths.", "Sunlight (AM1.5G) offers 4.8 mA/cm² above the band gap of 2.62 eV, of which a film 500 nm thick on a mirror, with no reflection at its front, absorbs 3.6 by direct transitions. With only the radiative loss of a perfect absorber with that gap, a film's efficiency would be 7.6%.", "If this gap lies between the filled and the empty d levels of Ni, HSE06 may overstate it, since in pyrite it sets such levels over 1 eV farther apart than GW does (Zhang and Jiang, 2021, Front. Chem. 9, 747972). The onsets would then be too high, and the index too low.", "The remaining notes are on the crystal's structure and ground state.", "The crystal's relaxation began in space group P-1 with 20 atoms in the primitive cell, and ended within 0.03 Å of the higher symmetry of space group R-3.", "A rougher run with a net moment of 2 μB held in the primitive cell lay 143 meV per atom lower, so a state with moments probably lies lower."], "on_the_method": {"known_error": "In our test on pyrite, in which so large a shift was set by d levels, this method put the edge of absorption over 1 eV too high."}}, "run_times": {"this_property": ["HSE06 single point with band energies (10 atoms, 196 k-points, bands at 4 k-points): 23 s on 16 vCPUs (AMD EPYC).", "r²SCAN+U single point with independent-particle optics (10 atoms, 320 k-points, 68 bands, k·p interpolation between the k-points): 32 s on 4 vCPUs (AMD EPYC).", "r²SCAN+U single point with independent-particle optics (10 atoms, 320 k-points, 1 k-point for the optics, 20 empty bands): 20 s on 4 vCPUs (AMD EPYC).", "Together these used 9.6 vCPU-minutes."]}}